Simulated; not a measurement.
{"material": "amorphous Si₆₂H₂₄N₇O₇ at 2.115 g/cm³", "nominal_atomic_percent": {"H": 24.0, "N": 7.0, "O": 7.0, "Si": 62.0}, "how_its_cells_were_made": "Learned potentials (NEPs) cooled 6 melts of about 118 atoms (starting temperature 2200 to 2500 K) at 4.9 to 22 K/ps, at the stated density. Of several coolings of each, the amorphous one of lowest energy was annealed by the learned potential PET-MAD. The amorphous ones were 5 from NEP89 and 1 from the NEP fitted to PBEsol. VASP, in r²SCAN+rVV10 without spin, then relaxed each glass's atoms at 0 K. Springs hindered gas molecules from forming while it was hot, and O from bonding to C or H. The density is an input. So fast a quench leaves far more dangling bonds than a real film has, and the composition may really crystallise or unmix.", "caution": "Some of these results are doubtful; see the notes after them.", "remarks": ["The cells together hold free molecules, which a real film might lose: 1 H3N."], "cell": "Number 2 of 6. One cell's values scatter about the glass's.", "atoms_in_the_cell": {"H": 28, "N": 8, "O": 9, "Si": 73}, "structure": {"method": "A learned potential's quench, last relaxed in r²SCAN+rVV10 by our DFT code.", "cubic_cell_side_angstrom": 12.238, "positions_angstrom": {"H": [[2.41, 3.56, 4.23], [4.63, 8.03, 4.09], [4.48, 2.29, 7.11], [1.36, 1.71, 11.72], [3.27, 8.45, 1.11], [6.06, 6.53, 9.28], [3.38, 8.54, 5.78], [7.99, 11.26, 8.25], [4.79, 4.42, 0.79], [4.31, 10.13, 4.36], [10.23, 3.15, 0.89], [10.34, 10.02, 9.06], [5.37, 8.59, 6.57], [2.76, 3.43, 0.91], [4.22, 2.91, 11.43], [9.68, 4.14, 5.56], [4.51, 3.63, 2.86], [10.3, 6.51, 2.14], [3.06, 3.85, 6.43], [8.51, 3.59, 8.25], [2.86, 0.52, 10.39], [5.56, 2.84, 9.22], [8.46, 2.32, 5.9], [7.84, 8.19, 7.58], [9.15, 8.46, 10.42], [7.03, 4.21, 10.19], [4.25, 1.19, 8.73], [8.17, 1.26, 7.83]], "N": [[12.12, 5.37, 7.56], [9.58, 6.36, 6.86], [1.22, 9.65, 6.74], [1.28, 6.96, 5.63], [9.4, 6.43, 11.97], [8.55, 5.74, 3.94], [11.44, 5.85, 4.81], [11.48, 8.74, 4.88]], "O": [[10.73, 6.71, 9.49], [4.84, 4.71, 7.77], [2.57, 7.34, 7.89], [6.96, 5.94, 6.87], [10.95, 10.65, 6.69], [8.26, 6.37, 9.27], [4.77, 5.78, 5.4], [6.27, 3.61, 5.84], [11.47, 8.13, 7.55]], "Si": [[2.85, 5.43, 10.79], [3.85, 0.54, 2.67], [3.87, 9.39, 0.11], [10.98, 6.62, 7.87], [3.03, 6.1, 2.45], [10.9, 10.87, 10.14], [5.72, 5.0, 6.45], [8.11, 6.74, 7.66], [8.84, 4.36, 2.78], [0.3, 7.69, 0.39], [0.1, 0.19, 8.99], [11.84, 0.81, 0.93], [7.1, 2.29, 5.31], [4.95, 0.01, 9.28], [5.09, 11.33, 3.92], [11.23, 1.99, 7.87], [9.89, 11.77, 1.32], [3.1, 7.34, 9.46], [0.39, 9.69, 11.32], [6.03, 8.65, 11.72], [7.37, 2.43, 3.02], [1.9, 3.42, 5.62], [4.34, 5.82, 0.51], [6.55, 11.34, 7.85], [9.79, 9.48, 2.02], [11.26, 1.46, 5.58], [3.5, 11.63, 0.64], [10.33, 7.4, 0.94], [10.42, 11.53, 5.35], [0.09, 7.33, 4.39], [6.37, 0.03, 5.69], [1.16, 10.48, 2.78], [2.18, 8.14, 6.53], [4.45, 3.19, 8.29], [5.34, 9.35, 7.85], [1.39, 7.94, 2.5], [2.39, 3.49, 9.38], [6.5, 6.82, 0.97], [6.89, 10.8, 12.07], [9.77, 5.59, 5.28], [1.6, 11.27, 7.39], [5.16, 2.43, 2.25], [9.0, 11.73, 11.42], [1.36, 1.03, 5.79], [11.3, 10.03, 3.69], [0.87, 5.48, 12.01], [11.57, 4.3, 10.74], [5.42, 2.44, 12.17], [1.14, 11.32, 0.6], [10.74, 2.8, 3.64], [6.68, 10.82, 2.22], [2.5, 9.35, 10.41], [8.25, 11.2, 4.78], [7.39, 3.49, 11.45], [3.47, 10.6, 8.65], [10.79, 2.49, 11.87], [0.48, 2.31, 2.53], [0.18, 3.95, 8.58], [0.52, 5.41, 5.96], [8.26, 5.29, 0.52], [1.7, 1.44, 10.3], [5.28, 0.18, 11.55], [8.26, 0.26, 2.79], [1.75, 0.53, 3.57], [11.8, 9.28, 6.48], [8.86, 1.78, 10.82], [7.92, 9.24, 3.4], [7.25, 6.91, 3.41], [1.71, 4.22, 1.62], [9.35, 6.99, 10.33], [9.03, 2.23, 8.57], [5.39, 7.8, 9.6], [4.92, 6.57, 3.97]]}}, "density": {"method": "It's an input.", "g_per_cm3": 2.11}, "pressure": {"method": "The static pressure at that density, in r²SCAN+rVV10 by our DFT code.", "known_error": "It was within 1.5 GPa of VASP's in 19 films. It depends on the quench, and isn't a prediction of a deposited film's stress.", "gpa": -0.7}, "thermal_conductivity": {"method": "Calculated by the harmonic theory of Allen and Feldman, in r²SCAN+rVV10 without spin, by our plane-wave PAW DFT code. That relaxed the cell's atoms again at its volume, to 0.003 eV/Å, and found its force constants by perturbation theory, at 500 eV and the k-point (¼, ¼, ¼). They were interpolated to 4×4×4 wavevectors. The long-ranged forces of the Born charges are left out in this cell, where the filled and empty levels at that k-point, which may be a defect's, lie within 0.5 eV, and the levels there are smeared by 0.05 eV. A mode's diffusivity sums its couplings to the others by the heat flux, and we gave that sum's delta function a Gaussian's standard deviation of 1.2 meV, which is four spacings of the lower half of the modes. The modes have Bose–Einstein statistics, and the structure is frozen at every temperature. Anharmonicity, the long free paths of sound waves, any electrons' heat and a film's interfaces are left out.", "known_error": "It failed its check, and can read far too low. For 17 films of silicon nitride, silicon and carbon at room temperature, it gave a median 0.7 of the measured value, and 0.4 to 1.0 for eight in ten. It told them apart no better than one constant does. Hydrogenated silicon came out at a third of the measured value, and a bulk diamond-like carbon at under a tenth. Three carbon films read 0.8 to 1.5 at room temperature, and 0.4 to 0.9 at 100 K.", "at_300_k_w_per_m_k": 0.571, "along_x_y_and_z_at_300_k_w_per_m_k": [0.532, 0.612, 0.569], "by_temperature_w_per_m_k": {"100 K": 0.337, "150 K": 0.443, "200 K": 0.506, "250 K": 0.546, "300 K": 0.571, "400 K": 0.6, "500 K": 0.616, "600 K": 0.625}}, "notes_on_the_results": {"caution": ["Some or all of this glass's cells have partly unmixed, into domains about as wide as a cell. So the values can depend on the cell's size, and needn't be a uniform glass's."]}, "run_times": ["r²SCAN+rVV10 relaxation, perturbation theory and Allen–Feldman sums in our DFT code (118 atoms): 1,525 s on 16 vCPUs (AMD EPYC)."]}